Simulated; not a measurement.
{"formula": "AgPd4O8", "space_group": "R-3m", "property": "orbital make-up of the electronic states", "method": {"name": "r²SCAN, with Löwdin's projections of the states", "program": "our DFT code", "known_error": "In our tests on 61 crystals, our DFT code and VASP agreed within 0.05 eV on a centre and 1 point on a share nine times in ten, but another choice of orbitals often changes a share by 10 to 60% of itself, and typically moves a centre by 0.1 eV, or by 0.3 for an early metal's d and 0.7 for a metal's p."}, "notes": ["Our DFT code projects the states on free atoms' orbitals, made orthogonal by Löwdin's method, and our own script averages over energy, so counts and shares are approximate.", "A shell's centre is the mean energy of the middle 80% of its filled states, over all its element's atoms, and its marks are the means around their 10% and 90% points. Its count includes its share of the bonds, so a formally empty shell has one too.", "What a shell has below the lowest energy that is counted, as in the 2s bands of N, O and F, is left out, so its count can be short.", "Energies are from the Fermi level, and states are counted down to −12 eV. A shell may have gaps between its marks, so its centre is a mean and needn't be a level. Weight in a distant band can pull a mark far out, and the centre too.", "Densities of states are of both spins, and are converged to about 5%, except beside narrow peaks and in dips. Those at the Fermi level are averaged over about 0.1 eV, so beside a steep edge they take in its tail.", "The rest of the states lies in shells that aren't named, such as most elements' outer s, or in no orbital, as between the atoms. Most metals' empty p shells aren't projected on, so their neighbours' counts and shares take in part of that weight.", "The remaining notes are on the crystal's structure and ground state.", "Without a U, r²SCAN can turn an insulating oxide or halide with moments into a metal.", "r²SCAN can give a metal moments that are too large, or that the real one lacks, and can choose the wrong order."], "caution": "The crystal's structure or ground state is in some doubt; see the notes after the results.", "structure": {"cell": {"a": 6.13, "c": 16.773}, "sites": [["Ag", "3a", 0, 0, 0], ["Pd", "3b", 0, 0, 0.5], ["Pd", "9d", 0.5, 0, 0.5], ["O", "6c", 0, 0, 0.2253], ["O", "18h", 0.1582, 0.8418, 0.1054]], "relaxed_in": "r²SCAN", "starting_structure": "a calculated one from the Alexandria database"}, "values": {"filled_shells": {"Ag 4d": {"electrons_per_atom": 9.8, "centre_eV": -2.78, "lower_mark_eV": -4.6, "upper_mark_eV": -1.7}, "Pd 4d": {"electrons_per_atom": 8.0, "centre_eV": -4.78, "lower_mark_eV": -7.7, "upper_mark_eV": -2.1}, "O 2p": {"electrons_per_atom": 4.8, "centre_eV": -4.82, "lower_mark_eV": -7.6, "upper_mark_eV": -2.2}}, "states_at_the_fermi_level_per_eV_per_atom": 0.18, "mean_states_per_eV_per_atom_in_ranges_from_the_fermi_level": {"−1.5 to 0 eV": 0.13, "−0.3 to 0 eV": 0.12, "0 to 0.3 eV": 0.42, "0 to 1.5 eV": 0.76}, "shares_at_the_fermi_level_percent": {"O 2p": 45, "Pd 4d": 43, "Ag 4d": 5, "the rest": 7}, "states_at_the_fermi_level_per_eV_per_atom_of_its_element": {"Ag 4d": 0.11, "Pd 4d": 0.24, "O 2p": 0.13}}, "ground_state": {"method": "r²SCAN", "program": "our DFT code", "energy_above_hull_meV_per_atom": 87, "magnetic_order": "ferromagnetic"}, "notes_on_the_results": {"notes": ["Within 1.5 eV of the Fermi level the density of states, per eV and atom and averaged over about 0.1 eV, is highest (1.11) at +0.75 eV. It stays above half of that from +0.23 to +1.43 eV. Unaveraged, it is under 0.002, as in a gap or a very light band, from about −1.18 to −0.73 eV.", "The remaining notes are on the crystal's structure and ground state.", "The Pd ions lie on a symmetry axis and, by a rough count from the net moment, may have their d level partly filled. Uniform strains that split it led to no clearly lower state, but no run started from a Jahn–Teller distortion that alternates from ion to ion. So r²SCAN could have missed a gap that needs such a distortion, or an order of the orbitals or charges.", "The ground state's Fermi level lies about 0.7 eV above a gap of about 0.5 eV, with 1 electron between them for every 13 atoms."]}, "run_times": {"this_property": ["Our DFT code, r²SCAN single point with density of states (13 atoms, 7×7×7 k-mesh, 13×13×13 k-mesh for the density of states, spin-polarised): 40 s on 16 vCPUs (AMD EPYC)."]}}